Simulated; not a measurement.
{"formula": "BaMgSnAs2", "space_group": "Cmc2_1", "property": "electric field gradients and quadrupole couplings", "method": {"name": "r²SCAN+rVV10", "program": "dft", "known_error": "In our tests on 74 crystals, 83 quadrupole couplings of various elements lay typically 10% from the measured ones, and within 25% four times in five, though small ones can be far off."}, "notes": ["The gradients are for atoms at rest. Vzz is the tensor's principal value of largest size. A coupling is the size of eQVzz/h, for the isotope's tabulated quadrupole moment Q (Stone, IAEA, INDC(NDS)-0833, 2021). A site's number counts its element's sites in the structure's order.", "Spin–orbit coupling is left out, which can move the gradients at and beside Sn. In our tests it moved some heavy elements' by next to nothing, and Bi's in Bi₂Se₃ by over half."], "caution": "Some of these results are doubtful; see the notes after them.", "values": {"sites": {"Ba": {"Vzz_1e21_V_per_m2": -7.59, "asymmetry": 0.94, "isotope": "137Ba", "quadrupole_coupling_size_MHz": 43.3, "highest_NQR_line_MHz": 24.7}, "Mg": {"Vzz_1e21_V_per_m2": 0.43, "asymmetry": 0.28, "isotope": "25Mg", "quadrupole_coupling_size_MHz": 2.06, "highest_NQR_line_MHz": 0.61}, "Sn": {"Vzz_1e21_V_per_m2": -15.5, "asymmetry": 0.26}, "As1": {"Vzz_1e21_V_per_m2": 15.9, "asymmetry": 0.12, "Vzz_axis": "towards a neighbouring Sn", "isotope": "75As", "quadrupole_coupling_size_MHz": 120, "highest_NQR_line_MHz": 59.9}, "As2": {"Vzz_1e21_V_per_m2": -13.0, "asymmetry": 0.72, "Vzz_axis": "towards a neighbouring Mg", "isotope": "75As", "quadrupole_coupling_size_MHz": 98.0, "highest_NQR_line_MHz": 53.1}}}, "structure": {"cell": {"a": 4.304, "b": 15.207, "c": 9.142}, "sites": [["Ba", "4a", 0, 0.18, 0], ["Mg", "4a", 0, 0.4167, 0.18], ["Sn", "4a", 0, 0.0912, 0.378], ["As", "4a", 0, 0.1809, 0.6379], ["As", "4a", 0, 0.4819, 0.4474]], "relaxed_in": "r²SCAN+rVV10", "starting_structure": "a calculated one from the Open Quantum Materials Database"}, "ground_state": {"method": "r²SCAN+rVV10", "program": "dft", "energy_above_hull_meV_per_atom": 59, "magnetic_order": "none"}, "notes_on_the_results": {"notes": ["By Löwdin's projections, As1's p orbital along the axis of Vzz holds 1.20 electrons, and the two across it 1.54 each on average; As2's p orbital along the axis of Vzz holds 1.63 electrons, and the two across it 1.26 each on average. These counts move charge from anions to cations, so they compare only between sites with like neighbours, and to about 0.03 electron. In our tests such counts followed large changes of a gradient, but not always those of about 10%.", "Where the asymmetry is near 1, Vzz's sign and axis say little.", "The remaining notes are on the crystal's structure and ground state.", "The crystal's relaxation moved far from the starting structure.", "At its size, the gap in r²SCAN+rVV10 is typically 20 to 40% too narrow, by our tests, and can be under half the real one."]}, "run_times": {"this_property": ["r²SCAN+rVV10 single point with electric field gradients (10 atoms, 144 k-points): 45 s on 4 vCPUs (AMD EPYC).", "r²SCAN+rVV10 single point (10 atoms, 144 k-points): 49 s on 4 vCPUs (AMD EPYC).", "Together these used 6.3 vCPU-minutes."]}}